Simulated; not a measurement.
{"formula": "Sc3MgN", "space_group": "C2/m", "property": "Bader charges", "method": {"name": "r²SCAN, with Bader's analysis of the density", "program": "our DFT code", "known_error": "In our tests on over 100 crystals, our DFT code's and VASP's mean charges of an element differed by 0.01 e in the median, and by about 0.3 e at most, in perchlorates, where our DFT code's match a calculation with all the electrons."}, "notes": ["Sites are numbered by element in the order of the structure's list, and are given only where an element's atoms differ by 0.05 e or more.", "A Bader charge is not an oxidation state: in a salt it's usually smaller, and in an alloy it also counts how the atoms share the space.", "Our own script averages the atoms' charges, and gives any maximum of the density on a bond between two like atoms of a non-metal or metalloid to those atoms.", "Electrons between the atoms, as in an electride, count as an atom's unless the density has a maximum there."], "caution": "The crystal's structure or ground state is in some doubt; see the notes after the results.", "structure": {"cell": {"a": 10.501, "b": 4.507, "c": 8.861, "beta": 114.82}, "sites": [["Sc", "4i", 0.1082, 0, 0.1742], ["Sc", "4i", 0.1305, 0, 0.6918], ["Sc", "4i", 0.36, 0, 0.0621], ["Mg", "4i", 0.3723, 0, 0.5557], ["N", "4i", 0.1216, 0, 0.9289]], "relaxed_in": "r²SCAN", "starting_structure": "a calculated one from the Alexandria database"}, "values": {"mean_charges_e": {"Sc": 0.86, "Mg": -0.47, "N": -2.12}, "charges_of_unlike_sites_e": {"Sc1": 1.07, "Sc2": 0.43, "Sc3": 1.09}, "mean_basin_volumes_Å3": {"Sc": 17.9, "Mg": 26.0, "N": 15.5}}, "ground_state": {"method": "r²SCAN", "program": "our DFT code", "energy_above_hull_meV_per_atom": 73, "magnetic_order": "ferromagnetic", "kind_of_order_is_decided_in_this_method": false}, "notes_on_the_results": {"notes": ["The remaining notes are on the crystal's structure and ground state.", "The crystal lies 73 meV per atom above another structure of this formula, one from Alexandria in space group Pm-3m.", "The magnetic order is undecided, since the lowest states are too close to rank with confidence. DFT often gives a metal weak moments that the real one lacks, so this one's may not be real."]}, "run_times": {"this_property": ["Our DFT code, r²SCAN single point with Bader charges (10 atoms, 512 k-points, spin-polarised): 57 s on 16 vCPUs (Intel Xeon)."]}}